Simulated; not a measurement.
{"formula": "Cs3PO4", "space_group": "Pnma", "property": "lattice thermal conductivity", "of": {"temperature_K": 600}, "method": {"name": "the phonons' Boltzmann equation with three-phonon, four-phonon and isotope scattering, and wave-like tunnelling between branches, on forces from r²SCAN", "program": "The DFT code, phono3py 4.13 and FourPhonon 1.3, with our own scripts for the force constants", "known_error": "In our tests near 300 K, some in PBEsol, crystals that were too anharmonic for this method or had imaginary modes came out at 0.3 to 4 times the measured value."}, "notes": ["The crystal is taken as perfectly ordered, and any mixing of its elements on one kind of site, as in a solid solution, would usually lower the conductivity, and greatly if their masses differ widely.", "An element's sites are numbered in the order in which the structure lists them.", "Wavevectors q are in the reciprocal axes of the conventional cell.", "The remaining notes are on the crystal's structure and ground state.", "The gap in r²SCAN is typically 20 to 30% too narrow, by our tests."], "caution": "Some of these results are doubtful; see the notes after them.", "structure": {"cell": {"a": 12.239, "b": 8.933, "c": 6.478}, "sites": [["Cs", "4c", 0.0762, 0.25, 0.1404], ["Cs", "8d", 0.1452, 0.0081, 0.6824], ["P", "4c", 0.3877, 0.25, 0.7737], ["O", "4c", 0.2781, 0.25, 0.8956], ["O", "4c", 0.4837, 0.25, 0.9319], ["O", "8d", 0.1053, 0.6069, 0.1382]], "relaxed_in": "r²SCAN", "starting_structure": "a calculated one from the Materials Project"}, "values": {"conductivity_W_per_m_K": null}, "ground_state": {"method": "r²SCAN", "program": "dft", "energy_above_hull_meV_per_atom": 0, "magnetic_order": "none"}, "notes_on_the_results": {"notes": ["The conductivity isn't settled, since at 600 K the calculated widths of its phonons are on average 38.5% of their frequencies, counting none as over 100%, and we trust this perturbation theory only up to 8%. Without four-phonon scattering, whose calculated rates are unsure once they are so high, the mean width would be 11.6%. The fitted force constants give no imaginary phonon.", "The solution itself came to 0.48 W/(m K), as a mean over directions. That and the figures below may be far off, and count as no values. In our tests, crystals that were too anharmonic mostly came out at 0.4 to 0.9 times their measured conductivities, but CuI at 4 times. The force constants were fitted to the forces in 46 randomly displaced supercells, with Born charges found by perturbation theory with r²SCAN.", "By direction, the solution came to 0.49 W/(m K) along a, 0.49 along b and 0.46 along c.", "The heat capacity is 1.72 MJ/(m³ K). In displacements as large as classical thermal motion's, the cubic forces are 24% of the harmonic ones. The strongest bonds set that figure, which says little of a loosely held atom. Over all the modes, most of which carry little heat, the phonons' widths are on average 38.5% of their frequencies, and would be 11.6% without four-phonon scattering. Four-phonon collisions make 31% of the scattering of those that carry the heat.", "Half of the heat is carried by phonons below 22 cm⁻¹, and nine tenths below 95, in a spectrum that reaches 1033 and whose widest gap runs from 556 to 896. Half is carried by free paths of over 4.3 nm, in modes that hold 0.31% of the heat capacity. Half is carried by phonons that are faster than 1.6 km/s, and half by those that live longer than 2.4 ps. These medians follow whichever modes still carry the heat, so more scattering can raise them.", "By frequency, in steps of 20 cm⁻¹ from zero, the shares of the heat are 43, 35, 7, 3, 2, 0, 0, 1 and 3%, with 5% above 180. By branch, counted from the lowest at each wavevector, the first 6 carry 24, 23, 25, 2, 3 and 2%, and the other 90 together 22%.", "These are the 8 modes with the largest shares of the heat on this mesh of 175 wavevectors, each with its number of equivalent wavevectors, its frequency, speed and lifetime, and their joint share: branch 3 at q = (1/5, 0, 0), ×2, 18 cm⁻¹, 3.2 km/s, 10 ps, 9.3%; branch 1 at q = (1/5, 0, 0), ×2, 10 cm⁻¹, 1.8 km/s, 23 ps, 6.3%; branch 3 at q = (1/5, 0, 1/7), ×4, 29 cm⁻¹, 3.1 km/s, 3.1 ps, 6.0%; branch 2 at q = (0, 0, 1/7), ×2, 13 cm⁻¹, 1.8 km/s, 13 ps, 5.4%; branch 3 at q = (0, 0, 1/7), ×2, 22 cm⁻¹, 2.9 km/s, 2.5 ps, 2.8%; branch 3 at q = (0, 1/5, 0), ×2, 22 cm⁻¹, 2.8 km/s, 2.6 ps, 2.8%; branch 2 at q = (1/5, 1/5, 0), ×4, 16 cm⁻¹, 1.7 km/s, 3.6 ps, 2.3%; branch 1 at q = (1/5, 1/5, 0), ×4, 14 cm⁻¹, 1.5 km/s, 4.5 ps, 2.1%. The modes nearest Γ also stand for the longer waves that the mesh misses, so their shares, and those of the lowest frequencies, depend on the mesh. The four-phonon rates are sampled at random, so the lifetime and share of a mode that is scattered mostly that way can be far off.", "It would be 18% higher without four-phonon scattering, the same with one isotope of each element, and the same by relaxation times. Tunnelling between modes gives 79% of it, or 0.38 W/(m K), which is left out of the shares of the heat above. Our own correction for the longest sound waves, which phono3py's mesh samples poorly, gives 4% of the conductivity. In grains of 100 nm, whose walls scatter every phonon, it is 0.47 W/(m K), or 98% as much. That includes 0.38 W/(m K) of tunnelling, which was calculated again with the walls' scattering added to the modes' widths. Of the heat in those grains, tunnelling aside, half is carried below 25 cm⁻¹ and nine tenths below 131, and the lowest three branches carry 69%. With tunnelling, the conductivity within such a grain is 0.47 W/(m K) along a, 0.49 along b and 0.45 along c. Tunnelling isn't calculated again for the mean values without four-phonon scattering and with one isotope of each element, but is held at 0.38 W/(m K).", "By the fitted force constants, the lowest optical mode at Γ is 31 cm⁻¹, with 98% of its kinetic energy on Cs (49% on Cs2 and 49% on Cs1); and the lowest mode of the waves that double the cell, at q = (1/2, 0, 0), is 24 cm⁻¹, moving the atoms mostly along c, with 83% of its kinetic energy on Cs (55% on Cs2 and 27% on Cs1) and 12% on O. Under 40 cm⁻¹ the fit can be off by tens of cm⁻¹, and can hide a weak instability. A mode can be low because its atoms are heavy, so these shares needn't show which atom is held most loosely.", "At 600 K its phonons are strongly damped. Heat then also shifts their frequencies, which is left out, and can change the value by a third or more. The widths and the four-phonon share may be too high, and the conductivity too low, since the crystal has stiff bonds, with phonons up to 1033 cm⁻¹, and where such bonds swing, as in a molecular ion, this method can overstate four-phonon scattering.", "A separate calculation of its harmonic spectrum, by frozen waves, found no imaginary mode at its own wavevectors."]}, "run_times": {"this_property": ["Drawing of randomly displaced supercells: 2 s on 4 vCPUs (AMD EPYC).", "r²SCAN single point, 50 runs: from 11 s (96 atoms, 2 k-points) to 52 s (160 atoms, 4 k-points) on 16 vCPUs (AMD EPYC), summing to 19 min.", "r²SCAN DFPT permittivity and Born charges with their ground state (32 atoms, 18 k-points, further k-points of its own for the field's response): 31 s on 16 vCPUs (Intel Xeon).", "phono3py and FourPhonon, phonon Boltzmann transport with three-phonon scattering and randomly sampled four-phonon processes, after a fit of force constants to given forces (32 atoms, 175 three-phonon q-points): 8.0 min on 16 vCPUs (AMD EPYC).", "Together these used 7.3 vCPU-hours."]}}